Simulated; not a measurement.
{"formula": "NdTaO4", "space_group": "P2/c", "property": "band gap", "method": {"name": "HSE06, without phonons or spin–orbit coupling, but for the values that name the coupling", "program": "our DFT code"}, "notes": ["HSE06's band edges were sought on its k-mesh, at points where the ground state's bands lie at or near their edges, and where its own levels pointed to a narrower gap. So a place that symmetry doesn't fix is usually taken from those bands, and is only rough.", "Real 4f levels can lie within the gap, and absorb light below it.", "Coordinates of k are in the reciprocal axes of the conventional cell.", "The remaining notes are on the crystal's structure and ground state.", "Nd is calculated as trivalent, with its 4f electrons held in the core, so their moment and levels are left out. Its PAW file is pslibrary's, regenerated with an added f projector that was set by agreement with VASP.", "The ground state's values with spin–orbit coupling are our DFT code's without it, plus the changes that VASP finds in r²SCAN, since our DFT code can't add it with our PAW files that hold 4f electrons in the core."], "values": {"band_gap_eV": 5.59, "gap_type": "indirect", "valence_top_at": "Γ", "conduction_bottom_at": "near k = (0.35, 0.49, 0.37)", "least_direct_gap_eV": 5.96, "least_direct_gap_at": "near k = (0.28, 0.5, 0.44)", "band_gap_with_spin_orbit_eV": 5.54, "least_direct_gap_with_spin_orbit_eV": 5.91}, "structure": {"cell": {"a": 5.249, "b": 5.609, "c": 5.436, "beta": 96.68}, "sites": [["Nd", "2e", 0, 0.2357, 0.25], ["Ta", "2f", 0.5, 0.6875, 0.25], ["O", "4g", 0.2574, 0.0935, 0.6107], ["O", "4g", 0.2752, 0.4384, 0.9903]], "relaxed_in": "r²SCAN", "starting_structure": "a calculated one from the Materials Project"}, "ground_state": {"method": "r²SCAN", "program": "our DFT code", "energy_above_hull_meV_per_atom": 0, "band_gap_eV": 4.49, "band_gap_with_spin_orbit_eV": 4.44, "magnetic_order_without_4f_moments": "none"}, "notes_on_the_results": {"notes": ["The gap with spin–orbit coupling is HSE06's, less the 0.05 eV that the coupling takes from the gap in VASP's r²SCAN on this structure. That is only an estimate. The least direct gap with it is estimated in the same way. The coupling can't be added in our DFT code, since our PAW files with 4f electrons in the core are only scalar-relativistic."], "on_the_method": {"known_error": "In our tests on 35 oxides of early transition metals to which it gave over 4 eV, HSE06's gap was always wider than the measured one, mostly an edge of absorption, by 1.0 eV on average."}}, "run_times": {"this_property": ["Our DFT code, HSE06 single point with band energies (12 atoms, 36 k-points, bands at 9 k-points): 57 s on 16 vCPUs (Intel Xeon 6975P-C)."]}}